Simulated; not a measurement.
{"formula": "Rb2Zn2AsP", "space_group": "P-6m2", "property": "point defect", "of": {"defect": "C on P's site"}, "method": {"name": "HSE06 supercell at one k-point, with the atoms held where r²SCAN+rVV10 left them after a search in PBEsol, and corrected for its size", "program": "VASP 6.6.1, with our DFT code for the band gap and the permittivities, our DFT code for the step to the valence-band top, and pydefect 0.10.1 for the correction", "known_error": "Only two deep acceptors' levels were checked, which were 0.06 and 0.13 eV deeper than measured; it binds localised holes less deeply than our study in r²SCAN, by up to 2 eV in the widest gaps. Any check of this hybrid's levels against measurement, here or in the notes, used r²SCAN's step from the supercell's highest filled level to the valence-band top. None was repeated with the hybrid's own step, which is used here. That step is calculated in our DFT code, and is taken to be the same in VASP."}, "notes": ["Charges from +3 to −1 were calculated, in a supercell of 54 atoms whose images lie 10.8 Å apart. There, at one mean-value k-point, away from Γ, VASP relaxed 19 defect structures with PBEsol, and then, with r²SCAN+rVV10, the best at each charge that the defect held. A relaxation stops, often at its first step in the second functional, once it is predicted to gain under 4 meV more in the first or 8 meV in the second, and that gain is counted. One that runs out of steps may have up to 50 meV left. The size correction (after Kumagai and Oba) uses a static permittivity of 6.7 to 13.0 by axis.", "Only the nearest neighbours are listed, so longer bonds may be left out."], "caution": "The crystal's structure or ground state is in some doubt; see the notes after the results.", "structure": {"cell": {"a": 4.144, "c": 10.777}, "sites": [["Rb", "2g", 0, 0, 0.2472], ["Zn", "1c", "1/3", "2/3", 0], ["Zn", "1f", "2/3", "1/3", 0.5], ["As", "1d", "1/3", "2/3", 0.5], ["P", "1e", "2/3", "1/3", 0]], "relaxed_in": "r²SCAN+rVV10", "starting_structure": "a calculated one from the Open Quantum Materials Database"}, "values": {"host_band_gap_eV": 1.18, "stable_charges": [0, -1], "further_charges_may_be_stable": true, "transition_levels": [{"charges": "0/-1", "above_valence_band_eV": 0.15, "below_conduction_band_eV": 1.03}]}, "ground_state": {"method": "r²SCAN+rVV10", "program": "our DFT code", "energy_above_hull_meV_per_atom": 7, "magnetic_order": "none"}, "notes_on_the_results": {"notes": ["VASP then ran HSE06 on two of the defect's structures and on the perfect cell, with the atoms held. Those are the states that were stable in r²SCAN or might become so, and the hybrid hasn't tested any other charge. The valence-band top is the perfect cell's highest level, moved by HSE06's own step from its k-point to the true top, and the gap of 1.2 eV is HSE06's by our DFT code. The step from the perfect cell's highest filled level to the valence-band top is 0.30 eV, by two HSE06 runs in our DFT code on r²SCAN+rVV10's structures: the perfect supercell at its one k-point, and the crystal's own cell on a k-mesh. Having only one k-point shifts that level, usually downwards through the exact exchange, and counting the step from it cancels that error.", "As the Fermi level rises through the gap, the defect's charge goes from 0 to −1. (0/−1) lies 0.15 eV above the valence-band top and 1.03 eV below the conduction-band bottom. No positive state was found to be stable in the gap (but no starting structure put a second hole into the first one's distortion).", "Counting from the valence-band top, the study from r²SCAN+rVV10's energies, in the same gap, has (0/−1) at 0.11 eV. That study's energy at a charge of 0 isn't plain r²SCAN's, whose self-interaction tends to spread a carrier. The trapped hole's energy is taken from its orbital, as calculated in the same structure without that carrier.", "At a charge of −1, it has 3 Zn at 2.01 Å, where P had 3 Zn at 2.39 Å. At a charge of 0, with one unpaired electron and 76% of the atoms' spin on one C, it has 3 Zn at 2.11 to 2.17 Å, where P had 3 Zn at 2.39 Å.", "The remaining notes are on the crystal's structure and ground state.", "At its size, the gap in r²SCAN+rVV10 is typically 20 to 40% too narrow, by our tests, and can be under half the real one."]}, "run_times": {"this_property": ["Our DFT code, r²SCAN single point, 2 runs (6 atoms): 12 s (324 k-points) and 13 s (108 k-points) on 4 vCPUs (Intel Xeon).", "Our DFT code, r²SCAN single point with band energies, 3 runs (6 atoms): from 11 s (192 k-points, bands at 3 k-points) to 33 s (192 k-points, bands at 87 k-points) on 4 vCPUs (Intel Xeon), summing to 56 s.", "Our DFT code, HSE06 single point with band energies (6 atoms, 147 k-points, bands at 1 k-point): 38 s on 16 vCPUs (Intel Xeon).", "Our DFT code, r²SCAN DFPT Γ-point phonons, permittivity and Born charges with their ground state (6 atoms, 192 k-points, 3,200-point k-mesh for the density and further k-points of its own for the field's response): 1.7 min on 16 vCPUs (Intel Xeon).", "pydefect, finite-size charge corrections, 25 runs: 1 to 3 s each on 4 vCPUs, summing to 57 s.", "Our DFT code, HSE06 single point of the perfect supercell for the step to the valence-band top (54 atoms, 1 k-point): 23 s on 16 vCPUs (Intel Xeon).", "Our DFT code, HSE06 single point with band edges for the step to the valence-band top (6 atoms, 147 k-points): 13 s on 16 vCPUs (Intel Xeon).", "Its runs, timed or not, include those on the perfect crystal, and the semilocal search for the defect's structures."]}}